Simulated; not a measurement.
{"formula": "Rb3La2YO6", "space_group": "C2/m", "property": "electric field gradients and quadrupole couplings", "method": {"name": "r²SCAN", "program": "dft", "known_error": "In our tests on 74 crystals, 83 quadrupole couplings of various elements lay typically 10% from the measured ones, and within 25% four times in five, though small ones can be far off."}, "notes": ["The gradients are for atoms at rest. Vzz is the tensor's principal value of largest size. A coupling is the size of eQVzz/h, for the isotope's tabulated quadrupole moment Q (Stone, IAEA, INDC(NDS)-0833, 2021). A site's number counts its element's sites in the structure's order.", "The remaining notes are on the crystal's structure and ground state.", "The gap in r²SCAN is typically 20 to 30% too narrow, by our tests."], "structure": {"cell": {"a": 6.324, "b": 10.953, "c": 6.862, "beta": 107.87}, "sites": [["Rb", "2a", 0, 0, 0], ["Rb", "4g", 0, 0.3355, 0], ["La", "4h", 0, 0.1668, 0.5], ["Y", "2d", 0, 0.5, 0.5], ["O", "4i", 0.2418, 0, 0.6802], ["O", "8j", 0.2191, 0.3409, 0.6802]], "relaxed_in": "r²SCAN", "starting_structure": "a calculated one from the Alexandria database"}, "values": {"sites": {"Rb1": {"Vzz_1e21_V_per_m2": -10.3, "asymmetry": 0.0, "isotope": "87Rb", "quadrupole_coupling_size_MHz": 33.3, "highest_NQR_line_MHz": 16.6}, "Rb2": {"Vzz_1e21_V_per_m2": -9.95, "asymmetry": 0.03, "isotope": "87Rb", "quadrupole_coupling_size_MHz": 32.1, "highest_NQR_line_MHz": 16.1}, "La": {"Vzz_1e21_V_per_m2": 20.9, "asymmetry": 0.0, "Vzz_axis": "at 61° to its shortest bond (to O)", "isotope": "139La", "quadrupole_coupling_size_MHz": 104, "highest_NQR_line_MHz": 22.3}, "Y": {"Vzz_1e21_V_per_m2": 7.21, "asymmetry": 0.0}, "O1": {"Vzz_1e21_V_per_m2": 0.94, "asymmetry": 0.73, "isotope": "17O", "quadrupole_coupling_size_MHz": 0.584, "highest_NQR_line_MHz": 0.162}, "O2": {"Vzz_1e21_V_per_m2": 0.99, "asymmetry": 0.71, "isotope": "17O", "quadrupole_coupling_size_MHz": 0.613, "highest_NQR_line_MHz": 0.17}}}, "ground_state": {"method": "r²SCAN", "program": "dft", "energy_above_hull_meV_per_atom": 8, "magnetic_order": "none"}, "run_times": {"this_property": ["r²SCAN single point with electric field gradients (12 atoms, 180 k-points): 27 s on 4 vCPUs (Intel Xeon)."]}}